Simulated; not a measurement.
{"formula": "K2NaTlP2", "space_group": "Ibam", "property": "spin–orbit splittings at the band edges", "method": {"name": "r²SCAN with spin–orbit coupling", "program": "dft", "known_error": "In our tests on 11 semiconductors with no atom heavier than tellurium, r²SCAN's split-off energies were typically 5% under the measured ones (in Carrier and Wei, arXiv:cond-mat/0403409), while its gaps are usually too narrow, and its spin splittings have had only one test against measurement (Sakano et al., arXiv:1205.3005)."}, "notes": ["The bands, and so the gap, were made self-consistent with spin–orbit coupling, with no atom moved.", "The crystal has an inversion, which with time reversal keeps every level twofold, so no band's spins are split.", "Coordinates of k are in the reciprocal axes of the conventional cell.", "The remaining notes are on the crystal's structure and ground state.", "Without spin–orbit coupling, a narrow gap in r²SCAN+rVV10 of a compound of Sb, Te, Hg or Tl can be too wide as well as too narrow."], "values": {"r²SCAN_gap_without_the_coupling_eV": 0.99, "r²SCAN_gap_with_the_coupling_eV": 0.99, "valence_top_at": "zone-boundary point k = (0, 1, 0)", "conduction_bottom_at": "zone-boundary point k = (0, 1, 0)", "valence_spin_splitting_meV": 0, "valence_spin_splitting_coefficient_α_eV_Å": 0, "conduction_spin_splitting_meV": 0, "conduction_spin_splitting_coefficient_α_eV_Å": 0}, "structure": {"cell": {"a": 6.574, "b": 14.949, "c": 6.725}, "sites": [["K", "8j", 0.2424, 0.1752, 0], ["Na", "4a", 0, 0, 0.25], ["Tl", "4b", 0.5, 0, 0.25], ["P", "8j", 0.2239, 0.3975, 0]], "relaxed_in": "r²SCAN+rVV10", "starting_structure": "a calculated one from the Alexandria database"}, "ground_state": {"method": "r²SCAN+rVV10", "program": "dft", "energy_above_hull_meV_per_atom": 29, "magnetic_order": "none"}, "notes_on_the_results": {"notes": ["Without the coupling, neither edge is a threefold level that lies clear of the other bands, so no split-off energy is given."]}, "run_times": {"this_property": ["r²SCAN single point, 2 runs (12 atoms): 9 s (32 k-points) and 16 s (120 k-points) on 4 vCPUs (Intel Xeon).", "r²SCAN single point with band energies (12 atoms, 75 k-points, bands at 90 k-points): 12 s on 16 vCPUs (Intel Xeon).", "r²SCAN single point with band energies (12 atoms, 75 k-points, bands at 5 k-points): 14 s on 4 vCPUs (Intel Xeon).", "r²SCAN+SOC single point with band energies (12 atoms, 48 k-points, with a search for the band edges over many further k-points): 17 s on 16 vCPUs (Intel Xeon).", "Together these used 10 vCPU-minutes."]}}